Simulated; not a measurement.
{"formula": "KCuS", "space_group": "Pnma", "property": "point defect", "of": {"defect": "Zn on Cu's site"}, "method": {"name": "HSE06 supercell at one k-point, with the atoms held where r²SCAN+rVV10 left them after a search in PBEsol, and corrected for its size", "program": "VASP 6.6.1, with our DFT code for the band gap and the permittivities, and pydefect 0.10.1 for the correction"}, "notes": ["Charges from +1 to −1 were calculated, in a supercell of 48 atoms whose images lie 12.1 Å apart. There, at one mean-value k-point, away from Γ, VASP relaxed eleven defect structures with PBEsol, and then, with r²SCAN+rVV10, the best at each charge that the defect held. A relaxation stops, often at its first step in the second functional, once it is predicted to gain under 4 meV more in the first or 8 meV in the second, and that gain is counted. One that runs out of steps may have up to 50 meV left. The size correction (after Kumagai and Oba) uses a static permittivity of 5.1 to 6.7 by axis.", "Only the nearest neighbours are listed, so longer bonds may be left out.", "The remaining notes are on the crystal's structure and ground state.", "A real form can lie above another if it is made at high pressure or temperature. DFT can also misrank two forms, as r²SCAN puts rutile above anatase, and hcp Co above bcc.", "r²SCAN+rVV10 puts Cu's and Ag's filled d levels too high, so such a compound's gap is typically 0.6 to 1.1 eV too narrow, and can close."], "caution": "Some of these results are doubtful; see the notes after them.", "values": {"host_band_gap_eV": 2.94, "stable_charges": [1, 0, -1], "transition_levels": [{"charges": "+1/0", "above_valence_band_eV": 2.09, "below_conduction_band_eV": 0.85}, {"charges": "0/-1", "above_valence_band_eV": 2.58, "below_conduction_band_eV": 0.36}]}, "structure": {"cell": {"a": 10.629, "b": 5.224, "c": 6.179}, "sites": [["K", "4c", 0.1556, 0.25, 0.4791], ["Cu", "4a", 0, 0, 0], ["S", "4c", 0.4114, 0.25, 0.7278]], "relaxed_in": "r²SCAN+rVV10", "starting_structure": "a calculated one from the Materials Project"}, "ground_state": {"method": "r²SCAN+rVV10", "program": "our DFT code", "energy_above_hull_meV_per_atom": 24, "magnetic_order": "none"}, "notes_on_the_results": {"notes": ["VASP then ran HSE06 on three of the defect's structures and on the perfect cell, with the atoms held. Those are the states that were stable in r²SCAN or might become so, and the hybrid hasn't tested any other charge. The valence-band top is the perfect cell's highest level, moved by r²SCAN's step from its k-point to the true top, and the gap of 2.9 eV is HSE06's by our DFT code.", "As the Fermi level rises through the gap, the defect's charge goes from +1 to 0, then −1. (+1/0) lies 2.09 eV above the valence-band top and 0.85 eV below the conduction-band bottom. (0/−1) lies 2.58 eV above the valence-band top and 0.36 eV below the conduction-band bottom.", "Counting from the valence-band top, the study from r²SCAN+rVV10's energies, in the same gap, has (+1/0) at 1.94 eV; (0/−1) at 2.47 eV.", "At a charge of +1, it has 2 S at 2.16 Å and 2 Cu at 2.59 Å, where Cu had 2 S at 2.14 Å and 2 Cu at 2.61 Å. At a charge of 0, with one unpaired electron and 62% of the atoms' spin on one Zn, one S and one Cu, it has 2 S at 2.25 to 2.30 Å and 1 Cu at 2.42 Å, where Cu had 2 S at 2.14 Å and 1 Cu at 2.61 Å, and lies 0.8 Å off the site. At a charge of −1, it has 1 Cu at 2.44 Å, 2 S at 2.45 to 2.73 Å and 3 K at 3.14 to 3.29 Å, where Cu had 2 S at 2.14 Å and 1 Cu at 2.61 Å, and lies 1.4 Å off the site.", "HSE06 often makes so wide a gap too narrow, by a few tenths of an eV or, in the widest, by over 2 eV, so levels may lie further from one edge or both than is given, and one just inside the true gap may be missed.", "The remaining notes are on the crystal's structure and ground state.", "Another structure of this formula, one from Alexandria in space group Cmcm, lies 12 meV per atom below the crystal."], "on_the_method": {"known_error": "Twenty donors' levels were 0.13 eV from measured ones on average, but the eight deeper than 0.1 eV were 0.3 off and the worst 1.2."}}, "run_times": {"this_property": ["Our DFT code, r²SCAN single point, 2 runs (12 atoms): 11 s (36 k-points) and 14 s (108 k-points) on 4 vCPUs (AMD EPYC).", "Our DFT code, r²SCAN single point with band energies (12 atoms, 36 k-points, bands at 67 k-points): 7 s on 16 vCPUs (AMD EPYC).", "Our DFT code, r²SCAN single point with band energies (12 atoms, 36 k-points, bands at 15 k-points): 12 s on 4 vCPUs (AMD EPYC).", "Our DFT code, HSE06 single point with band energies (12 atoms, 32 k-points, bands at 1 k-point): 89 s on 16 vCPUs (AMD EPYC).", "Our DFT code, r²SCAN single point with band energies (12 atoms, 64 k-points, bands at 4 k-points): 13 s on 4 vCPUs (AMD EPYC).", "Our DFT code, r²SCAN DFPT Γ-point phonons, permittivity and Born charges with their ground state (12 atoms, 48 k-points, further k-points of its own for the field's response): 76 s on 16 vCPUs (AMD EPYC).", "pydefect, finite-size charge corrections, 12 runs: 2 to 3 s each on 4 vCPUs, summing to 29 s.", "Its runs, timed or not, include those on the perfect crystal, and the semilocal search for the defect's structures."]}}